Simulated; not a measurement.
{"formula": "Na3La2HoSe6", "space_group": "C2/m", "property": "relaxed structure and formation energy", "method": {"name": "r²SCAN+rVV10", "program": "our DFT code"}, "notes": ["A learned potential took the relaxation's first steps, and DFT finished it. No distortion of lower symmetry was looked for, except any that an order of spins or orbitals brings, so the crystal may be unstable against one.", "The hull is built from a list of measured and predicted phases of these elements, in the same method. Most of those were relaxed by a learned potential and then loosely by DFT, which in a few left the potential's cell as it was.", "A label such as Na1 counts that element's sites, in the structure's order.", "The formation energy is relative to bcc Na, double hcp La, hcp Ho (taken without spin, though weak 5d moments would lower that metal by about 20 meV per atom in r²SCAN with 4f frozen) and trigonal Se.", "Our list of phases has no other structure of this formula, so none was compared.", "Ho is calculated as trivalent, with its 4f electrons held in the core, so their moment and levels are left out. Its PAW file is pslibrary's, regenerated with an added f projector that was set by agreement with VASP.", "Holding 4f in the core leaves false steps in formation energy from one lanthanide to the next. The energy above the hull mostly cancels these steps. A frozen 4f shell overstates the lanthanides' contraction. In our r²SCAN tests against measured cells, insulators' volumes were typically 2% too large with Pr or Nd and 1 to 2% too small with Dy to Tm, against 0.5% too large with Y, La or Lu.", "The gap in r²SCAN+rVV10 is usually too narrow, but the 4f levels that are left out, above all Pr's and Tb's, can really lie inside a wide gap, and make the real one narrower still."], "structure": {"cell": {"a": 7.381, "b": 12.791, "c": 7.282, "beta": 109.78}, "sites": [["Na", "2a", 0, 0, 0], ["Na", "4g", 0, 0.3327, 0], ["La", "4h", 0, 0.1665, 0.5], ["Ho", "2d", 0, 0.5, 0.5], ["Se", "4i", 0.2594, 0, 0.7372], ["Se", "8j", 0.2395, 0.34, 0.7391]], "relaxed_in": "r²SCAN+rVV10", "before_relaxation": {"source": "a calculated one from the Alexandria database", "space_group": "C2/m", "cell": {"a": 7.445, "b": 12.896, "c": 7.411, "beta": 109.59}, "sites": [["Na", "2a", 0, 0, 0], ["Na", "4g", 0, 0.3337, 0], ["La", "4h", 0, 0.1666, 0.5], ["Ho", "2d", 0, 0.5, 0.5], ["Se", "4i", 0.257, 0, 0.7328], ["Se", "8j", 0.2388, 0.3395, 0.7348]]}}, "values": {"formation_energy_eV_per_atom": -1.999, "energy_above_hull_meV_per_atom": 8, "band_gap_eV": 2.4, "gap_is_direct": false, "least_direct_gap_eV": 2.63, "density_g_per_cm3": 5.06, "volume_Å3_per_atom": 26.95, "magnetic_order_without_4f_moments": "none", "dimensions_of_bonding": 3, "is_polar": false, "nearest_neighbours_Å": {"Ho–Se": 2.87, "La–Se": 2.99, "Na–Se": 3.0}, "neighbours": {"Na1": "6 Se (4 at 3.00 and 2 at 3.13 Å) [NaSe₆ octahedron, angles 86 to 94°]", "Na2": "6 Se (2 at 3.00, 2 at 3.02 and 2 at 3.12 Å) [NaSe₆ octahedron, angles 86 to 92°]", "La": "6 Se (2 at 2.99 and 4 at 3.00 Å) [LaSe₆ octahedron, angles 85 to 93°]", "Ho": "6 Se at 2.87 Å [HoSe₆ octahedron]", "Se1": "1 Ho at 2.87 Å, 2 La at 2.99 Å and 3 Na (2 at 3.02 and 1 at 3.13 Å)", "Se2": "1 Ho at 2.87 Å, 2 La at 3.00 Å and 3 Na (2 at 3.00 and 1 at 3.12 Å)"}, "lowest_mixture_of_other_formulas": [{"formula": "NaLaSe2", "space_group": "R-3m", "share_of_atoms": 0.667, "formation_energy_eV_per_atom": -2.013, "structure_is_from": "the Materials Project"}, {"formula": "NaHoSe2", "space_group": "R-3m", "share_of_atoms": 0.333, "formation_energy_eV_per_atom": -1.994, "structure_is_from": "the Materials Project"}], "energy_above_that_mixture_meV_per_atom": 8}, "notes_on_the_results": {"notes": ["Through its 6 Se, each Na shares edges with 6 Na, 4 La and 2 Ho, and corners with 4 La and 2 Ho. Through its 6 Se, La shares edges with 6 Na, 3 La and 3 Ho, and corners with 6 Na. Through its 6 Se, Ho shares edges with 6 Na and 6 La, and corners with 6 Na.", "No moments survive from a start with parallel spins.", "The band gap is indirect, from a point near k = (0, 0.4, 0) to the zone-boundary point k = (0, 1, 0). At their nearest, the two edges' k-points lie 0.29 Å⁻¹ apart. The least direct gap lies at the zone-boundary point k = (0.5, 0.5, −0.5). Here k is in the reciprocal axes of the conventional cell."], "on_the_method": {"known_error": "On compounds with a large volume per atom in our tests, it missed measured formation enthalpies by 0.06 eV per atom and volumes by 1.7% on average. Its competing phases and elements may have used any of our builds. Put on one zero, their energies agreed within 0.13 meV per atom in nine of ten, but about one magnetic run in fifty ended in another state."}}, "run_times": {"relaxation_and_ground_state": ["The learned potential PET-OMat, first guess at the structure, which DFT may not use (12 atoms): 10 s on 4 vCPUs (AMD EPYC).", "Our DFT code, r²SCAN+rVV10 single point (12 atoms, 3×3×3 k-mesh, spin-polarised): 29 s on 4 vCPUs (Intel Xeon).", "Our DFT code, r²SCAN+rVV10 single point (12 atoms, 5×5×5 k-mesh): 8 s on 16 vCPUs (Intel Xeon).", "Our DFT code, r²SCAN+rVV10 relaxation (12 atoms, 3×3×3 k-mesh, 5 steps): 8 s on 16 vCPUs (Intel Xeon).", "Our DFT code, r²SCAN+rVV10 single point with band energies, 2 runs (12 atoms, 30 k-points): 5 s (bands at 80 k-points) and 10 s (bands at 44 k-points) on 16 vCPUs.", "Our DFT code, r²SCAN+rVV10 single point with band energies (12 atoms, 30 k-points, bands at 8 k-points): 18 s on 4 vCPUs (Intel Xeon).", "Together these used 12 vCPU-minutes."]}}